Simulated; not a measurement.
{"formula": "Sc3CoCu2", "space_group": "Cmmm", "property": "relaxed structure and formation energy", "method": {"name": "r²SCAN", "program": "dft", "known_error": "On magnetic metals in our tests, it missed measured formation enthalpies by 0.08 eV per atom and volumes by 2% on average. Its competing phases and elements may have used any of our builds. Put on one zero, their energies agreed within 0.13 meV per atom in nine of ten, but about one magnetic run in fifty ended in another state."}, "notes": ["A learned potential took the relaxation's first steps, and DFT finished it. No distortion of lower symmetry was looked for, except any that an order of spins or orbitals brings, so the crystal may be unstable against one.", "The hull is built from a list of measured and predicted phases of these elements, in the same method. Most of those were relaxed by a learned potential and then loosely by DFT, which in a few left the potential's cell as it was.", "In our tests the cohesive energies of 22 transition metals missed by 0.4 eV per atom on average, and a compound carries its elements' errors in proportion.", "The states at the Fermi level are averaged over about 0.1 eV.", "A label such as Sc1 counts that element's sites, in the structure's order.", "The formation energy is relative to hcp Sc (ferromagnetic in r²SCAN, unlike the real metal; the moments lower that metal by about 40 meV per Sc atom), ferromagnetic fcc Co (lower in r²SCAN than its usual form) and fcc Cu.", "r²SCAN puts the magnetic metals Cr, Fe and Co too low in energy beside many of their compounds, so one that has been made can seem unstable, most of all where that element is among its competing phases. In our tests, the formation energies of CoSb, Co₂P, Zr₂Co, HfCo₂, FeGe, FeSi and Cr₃Si lay about 0.1 to 0.2 eV per atom above measured ones, but those of Pt's alloys with Cr or Fe (CrPt₃, FePt, FePt₃ and Fe₃Pt) lay about as far below.", "r²SCAN can give a metal moments that are too large, or that the real one lacks, and can choose the wrong order."], "caution": "Some of these results are doubtful; see the notes after them.", "values": {"formation_energy_eV_per_atom": -0.275, "energy_above_hull_meV_per_atom": 11, "cohesive_energy_eV_per_atom": 4.37, "band_gap_eV": 0.0, "states_at_fermi_level_per_eV_per_atom": 0.64, "unenhanced_sommerfeld_coefficient_mJ_per_K2_per_mol_of_atoms": 1.51, "density_g_per_cm3": 5.37, "volume_Å3_per_atom": 16.53, "magnetic_order": "antiferromagnetic", "kind_of_order_is_decided_in_this_method": true, "net_moment_μB_per_formula_unit": 0.0, "dimensions_of_bonding": 3, "is_polar": false, "nearest_neighbours_Å": {"Sc–Co": 2.72, "Sc–Cu": 2.75}, "neighbours": {"Sc1": "4 Cu at 2.75 Å, 4 Co at 2.78 Å and 6 Sc (4 at 3.17 and 2 at 3.20 Å)", "Sc2": "2 Co at 2.72 Å, 6 Cu (4 at 2.78 and 2 at 2.86 Å) and 6 Sc (2 at 3.17, 2 at 3.20 and 2 at 3.31 Å)", "Co": "8 Sc (4 at 2.72 and 4 at 2.78 Å), 4 Cu at 3.19 Å and 2 Co at 3.20 Å", "Cu": "8 Sc (2 at 2.75, 4 at 2.78 and 2 at 2.86 Å), 2 Co at 3.19 Å and 4 Cu (2 at 3.20 and 2 at 3.27 Å)"}, "lowest_mixture_of_other_formulas": [{"formula": "Sc5CoCu4", "space_group": "P4/mmm", "share_of_atoms": 0.556, "formation_energy_eV_per_atom": -0.278, "structure_is_from": "OQMD"}, {"formula": "Sc2CoCu", "space_group": "P4/mmm", "share_of_atoms": 0.444, "formation_energy_eV_per_atom": -0.294, "structure_is_from": "Alexandria"}], "energy_above_that_mixture_meV_per_atom": 10}, "structure": {"cell": {"a": 4.551, "b": 13.616, "c": 3.2}, "sites": [["Sc", "2a", 0, 0, 0], ["Sc", "4i", 0, 0.3382, 0], ["Co", "2c", 0.5, 0, 0.5], ["Cu", "4j", 0, 0.164, 0.5]], "relaxed_in": "r²SCAN", "before_relaxation": {"source": "a calculated one from the Alexandria database", "space_group": "Cmmm", "cell": {"a": 4.577, "b": 13.615, "c": 3.2}, "sites": [["Sc", "2a", 0, 0, 0], ["Sc", "4i", 0, 0.3409, 0], ["Co", "2c", 0.5, 0, 0.5], ["Cu", "4j", 0, 0.1672, 0.5]]}}, "notes_on_the_results": {"notes": ["The crystal lies 11 meV per atom above another structure of this formula, one from OQMD in space group P4/mmm. That structure has a formation energy of −0.286 eV per atom and 16.5 Å³ per atom, and is listed with 6 atoms in its primitive cell. On its own mesh of k-points, that structure's gap is zero in r²SCAN."]}, "run_times": {"relaxation_and_ground_state": ["The learned potential PET-OMat, first guess at the structure, which DFT may not use (6 atoms): 9 s on 4 vCPUs (AMD EPYC).", "r²SCAN single point, 9 runs: from 11 s (6 atoms, 320 k-points, light settings) to 48 s (12 atoms, 160 k-points, spin-polarised, light settings) on 4 vCPUs, summing to 3.3 min.", "r²SCAN single point, 5 runs (spin-polarised): from 13 s (12 atoms, 192 k-points, light settings) to 35 s (24 atoms, 96 k-points, light settings) on 16 vCPUs (AMD EPYC), summing to 1.7 min.", "r²SCAN relaxation, 3 runs (spin-polarised): from 13 s (6 atoms, 384 k-points, 5 steps) to 23 s (12 atoms, 432 k-points, 4 steps) on 16 vCPUs (AMD EPYC), summing to 52 s.", "r²SCAN single point with band energies (12 atoms, 432 k-points, bands at 214 k-points, spin-polarised): 28 s on 16 vCPUs (AMD EPYC).", "Together these used 62 vCPU-minutes."]}}